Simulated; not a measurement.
{"formula": "Sr2EuCu2GaO7", "space_group": "Ima2", "property": "a calculation that gave no result", "of": {"calculation": "the spins' linear response", "settings": {"transition": "Curie", "functional": "r2SCAN+U"}}, "method": {"name": "the spins' linear response, for the crystal as relaxed in r²SCAN+U (U = 3 eV on Cu)", "program": "dft"}, "notes": ["The remaining notes are on the crystal's structure and ground state.", "r²SCAN puts Eu's filled 4f levels too high, which narrows the gap of a compound of divalent Eu or closes it, and its volume can be 5% too small. It also binds trivalent Eu too weakly, by about 0.6 eV for each Eu atom beyond its usual error, in our test against measurement.", "Beside the open 4f shell of trivalent Ce, Eu or Yb, the gap in r²SCAN+U usually opens at the 4f levels, and was 4 to 8 times too narrow in our tests on five oxides.", "r²SCAN+U can choose the wrong magnetic order, or give one to a crystal that really has none."], "caution": "The crystal's structure or ground state is in some doubt; see the notes after the results.", "structure": {"cell": {"a": 22.903, "b": 5.513, "c": 5.41}, "sites": [["Sr", "8c", 0.1514, 0.0163, 0], ["Eu", "4a", 0, 0, 0.0032], ["Cu", "8c", 0.0746, 0.5009, 0.0035], ["Ga", "4b", 0.25, 0.5702, 0.9628], ["O", "4b", 0.25, 0.6216, 0.6159], ["O", "8c", 0.064, 0.2483, 0.2522], ["O", "8c", 0.0668, 0.7504, 0.7541], ["O", "8c", 0.1767, 0.0453, 0.5272]], "relaxed_in": "r²SCAN+U (U = 3 eV on Cu)", "starting_structure": "a calculated one from the Materials Project"}, "ground_state": {"method": "r²SCAN+U", "program": "dft", "energy_above_hull_meV_per_atom": 0, "magnetic_order": "ferrimagnetic", "kind_of_order_is_decided_in_this_method": false}, "notes_on_the_results": {"notes": ["The calculation in r²SCAN+U (U = 3 eV on Cu and 5.4 eV on Eu) gave no ordering temperature. The response couldn't be completed, as happens where a moment dies on the finer mesh or the state is unstable, so there are no values.", "The remaining notes are on the crystal's structure and ground state.", "Its Eu has a moment of about 6 μB, which marks it as trivalent, or nearly so. The real trivalent ion has no moment in its ground state, since its orbital moment, which is left out here, cancels its spin. r²SCAN+U also puts its one empty majority-spin 4f level at or just above the Fermi level, which closes any real gap or makes it far too narrow.", "The magnetic order is undecided, since the lowest states are too close to rank with confidence."]}, "run_times": {"this_calculation": ["r²SCAN+U single point (26 atoms, 48 k-points, spin-polarised, light settings): 21 s on 16 vCPUs (AMD EPYC).", "r²SCAN+U single point with exchange couplings, stopped by an error (26 atoms, 64 k-points, spin-polarised): 9.5 min on 32 vCPUs (AMD EPYC).", "Together these used 5.2 vCPU-hours."]}}